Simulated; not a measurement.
{"formula": "Rb2PbTeS", "space_group": "P2_1/m", "property": "refractive index and optical absorption", "method": {"name": "r²SCAN+rVV10 by independent particles, moved to HSE06's gap, without excitons, local fields, phonons or spin–orbit coupling", "program": "dft", "known_error": "In our tests on 54 crystals with direct gaps over 1.2 eV, it missed the refractive index measured below the gap by 3% on average, while Abbe numbers were about a quarter too high, and absorption near the edge was often only half the measured."}, "notes": ["If p, d or f levels of Pb and Te form a band edge, spin–orbit coupling mixes them, which can brighten a weak or forbidden transition, though not one that parity forbids, and can shrink the spread between polarisations.", "The onsets share the error of HSE06's gap. In our tests on 56 compounds of Tl, Pb or Bi, HSE06 without spin–orbit coupling missed the measured gap by 0.5 eV on average, and was usually too wide.", "The remaining notes are on the crystal's structure and ground state.", "Without spin–orbit coupling, the gap in r²SCAN+rVV10 of a compound of Pb, Bi or Po can be far wider than the real one, as it is in PbTe and Bi₂Te₃.", "With spin–orbit coupling a gap in r²SCAN+rVV10 is usually too narrow, so it needn't be nearer the real one than the gap without."], "caution": "Some of these results are doubtful; see the notes after them.", "structure": {"cell": {"a": 9.295, "b": 4.585, "c": 10.02, "beta": 103.94}, "sites": [["Rb", "2e", 0.1351, 0.25, 0.3955], ["Rb", "2e", 0.2856, 0.25, 0.8902], ["Pb", "2e", 0.5129, 0.25, 0.3711], ["Te", "2e", 0.6518, 0.25, 0.8122], ["S", "2e", 0.781, 0.25, 0.3506]], "relaxed_in": "r²SCAN+rVV10", "starting_structure": "a calculated one from the Alexandria database"}, "values": {"refractive_index_at_long_wavelengths": 2.38, "electronic_permittivity": 5.64, "refractive_index_at_589_nm": 2.87, "refractive_index_at_589_nm_by_polarisation": {"at 25° from a": 2.38, "at 39° from c": 2.71, "along b": 3.44}, "birefringence_at_long_wavelengths": 0.392, "birefringence_at_589_nm": 1.054, "abbe_number": null, "onset_of_direct_absorption_at_1_per_μm_eV": 1.96, "onset_above_band_gap_eV": 0.28, "onset_of_direct_absorption_at_10_per_μm_eV": 2.39, "direct_absorption_at_589_nm_per_μm": 3.2, "efficiency_of_an_ideal_solar_cell_0.5_μm_thick_by_direct_absorption_percent": 19.2}, "ground_state": {"method": "r²SCAN+rVV10", "program": "dft", "energy_above_hull_meV_per_atom": 17, "magnetic_order": "none"}, "notes_on_the_results": {"notes": ["Every transition is moved up by 0.30 eV, which makes the least direct gap 1.94 eV, as in HSE06. The band gap in HSE06 is 1.68 eV, and without phonons nothing is absorbed between the two.", "The transition across r²SCAN+rVV10's least direct gap, at Γ, is weak: its Kane energy 2|p|²/m is 0.27 eV, as a mean over polarisations. The first transition at that point whose mean Kane energy is 1 eV or more lies 0.41 eV higher.", "Some polarisation reaches 1 per μm at 1.94 eV, and at 2.77 eV all of them do, a spread of 0.83 eV. The first polarisation lies at 28° from c and the last at 6° from a, 82° apart.", "Up to 9 eV, the mean ε₂, smoothed by 0.1 eV, has peaks of 6.2 at 2.6 eV, 7.1 at 3.1 eV and 7.6 at 4.9 eV.", "Light of 589 nm lies above the direct gap, so the index there is the real part of a complex one, which we haven't tested and which can change fast with the wavelength. The mean index rises by 0.4105 from 656 to 486 nm, for an Abbe number of 4.6, which doesn't count, since the crystal absorbs at or near those wavelengths.", "Sunlight (AM1.5G) offers 23.0 mA/cm² above the band gap of 1.68 eV, of which a film 500 nm thick on a mirror, with no reflection at its front, absorbs 15.2 by direct transitions. With only the radiative loss of a perfect absorber with that gap, a film's efficiency would be 19.2%.", "Spin–orbit coupling, which is left out, narrows the least direct gap by 0.25 eV, and may move the onsets by as much. The absorption at 589 nm could then be much stronger."]}, "run_times": {"this_property": ["HSE06 single point with band energies (10 atoms, 48 k-points, bands at 5 k-points): 17 s on 32 vCPUs (Intel Xeon).", "r²SCAN+rVV10 single point with independent-particle optics (10 atoms, 36 k-points, 18-point k-mesh for the optics, 123 bands, k·p interpolation between the k-points): 40 s on 4 vCPUs (Intel Xeon).", "r²SCAN+rVV10 single point with independent-particle optics (10 atoms, 36 k-points, 1 k-point for the optics, 23 empty bands): 28 s on 4 vCPUs (Intel Xeon).", "Together these used 14 vCPU-minutes."]}}